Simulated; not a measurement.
{"formula": "Hf5TaSi4", "space_group": "P4/m", "property": "optical response and colour of a metal", "method": {"name": "r²SCAN", "program": "dft", "known_error": "In our tests on 21 metals, its reflectance near 633 nm missed the measured one by 4 percentage points in the median, but by 19 to 28 in copper, TiN and AuAl₂, and in an earlier test by 38 in VN."}, "notes": ["The spectrum is that of independent particles, without local fields or spin–orbit coupling. The free electrons' damping isn't calculated, but taken as 0.1 eV. The transitions between bands are smeared by 0.1 eV, and their lifetimes, which would smooth peaks and dips, are left out.", "A reflectance is a flat surface's at normal incidence, and the colour is that of its mirror reflection in daylight. They and ε are means over polarisations. The film is free-standing and has that mean ε, and the sunlight is AM1.5G. The sphere is far smaller than the wavelength, and a value for a range is a mean over photon energy.", "The lowest plasmon is taken as the first energy at which ε₁ rises through zero with an ε₂ under 2, or under 5 if that zero is sharp. The strongest peak of energy loss can lie far higher. Over 8 eV ε₁ often grazes zero, so the plasmon can be many eV wide, and another zero could have counted. Its energy hasn't been tested against measurement."], "values": {"unscreened_plasma_energy_of_free_electrons_eV": 3.73, "polarisation_of_plasmon_and_onset": "none, as they are those of the mean ε", "lowest_plasmon_eV": 18.83, "interband_onset_eV": null, "reflectance_percent": {"450 nm": 44, "550 nm": 48, "633 nm": 50, "650 nm": 51}, "permittivity_at_633_nm": {"ε1": 3.6, "ε2": 19}, "interband_ε2": {"0.5 eV": 48, "0.75 eV": 33, "1 eV": 25, "1.25 eV": 19, "1.5 eV": 20, "2 eV": 18, "3 eV": 14, "5 eV": 12}, "colour_CIELAB": {"L*": 75, "a*": 0, "b*": 4, "C*": 4}, "sunlight_absorbed_by_an_opaque_piece_percent": 48, "daylight_through_a_10_nm_film_percent": 26, "width_of_hyperbolic_range_eV": 0.0, "absorption_of_a_small_sphere_in_water_um2_per_um3": {"400 to 700 nm": 14, "700 to 1350 nm": 5.8}, "mean_interband_ε2_from_800_to_2500_nm": 27}, "structure": {"cell": {"a": 6.898, "c": 3.679}, "sites": [["Hf", "1a", 0, 0, 0], ["Hf", "4k", 0.1784, 0.3299, 0.5], ["Ta", "1c", 0.5, 0.5, 0], ["Si", "4j", 0.1255, 0.6236, 0]], "relaxed_in": "r²SCAN", "starting_structure": "a guess, made by putting other elements into another crystal's structure, and relaxing or resizing it with learned potentials"}, "ground_state": {"method": "r²SCAN", "program": "dft", "energy_above_hull_meV_per_atom": 5, "magnetic_order": "none"}, "notes_on_the_results": {"notes": ["The free electrons' plasma energy is 3.73 eV (3.7 across c and 3.8 along c). The mean ε₁ first rises through zero at 1.14 eV, but with an ε₂ of 22 that is too damped to count as a plasmon. The lowest zero that is sharp, or has little loss, is the plasmon at 18.83 eV.", "The mean ε₂ of the transitions between bands is already over 1 at 0.3 eV, the lowest energy that is looked at, so no onset is given. A clear window, in which it stays under 1 just above the plasmon, is looked for only where the plasmon lies under 5 eV.", "At 633 nm, depending on the polarisation, it reflects 52% across c and 47% along c, a contrast of 4 points by the unrounded values.", "The absorption of a small sphere of it in water has no strong, clear peak between 0.5 and 5 eV, but rises to 40 μm² per μm³ by 5 eV. The sphere's plasmon needs ε₁ near −3.5 and a small ε₂.", "From 5.17 eV to 6.61 eV, ε₁ is negative for one polarisation and positive for another, and that is the widest of several such stretches. But to count as hyperbolic it has to be larger in size than ε₂ in both, and no such range is 0.05 eV wide. Within that stretch it comes nearest at 6.12 eV, where ε is 0.68 + 9.4i across c and −2.0 + 9.9i along c."]}, "run_times": {"this_property": ["r²SCAN single point with independent-particle optics (10 atoms, 350 k-points, 175-point k-mesh for the optics, 163 bands, k·p interpolation between the k-points): 71 s on 4 vCPUs (AMD EPYC)."]}}